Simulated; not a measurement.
{"formula": "LaPt4In6", "space_group": "I-42m", "property": "Bader charges", "method": {"name": "r²SCAN, with Bader's analysis of the density", "program": "our DFT code", "known_error": "In our tests on over 100 crystals, our DFT code's and VASP's mean charges of an element differed by 0.01 e in the median, and by about 0.3 e at most, in perchlorates, where our DFT code's match a calculation with all the electrons."}, "notes": ["Sites are numbered by element in the order of the structure's list, and are given only where an element's atoms differ by 0.05 e or more.", "A Bader charge is not an oxidation state: in a salt it's usually smaller, and in an alloy it also counts how the atoms share the space.", "Our own script averages the atoms' charges, and gives any maximum of the density on a bond between two like atoms of a non-metal or metalloid to those atoms.", "Electrons between the atoms, as in an electride, count as an atom's unless the density has a maximum there.", "The values leave out spin–orbit coupling."], "structure": {"cell": {"a": 7.049, "c": 9.95}, "sites": [["La", "2a", 0, 0, 0], ["Pt", "8i", 0.1831, 0.1831, 0.4247], ["In", "4c", 0, 0.5, 0], ["In", "8i", 0.1701, 0.1701, 0.703]], "relaxed_in": "r²SCAN", "starting_structure": "a calculated one from the Alexandria database"}, "values": {"mean_charges_e": {"La": 1.59, "Pt": -1.21, "In": 0.54}, "charges_of_unlike_sites_e": {"In1": 0.63, "In2": 0.5}, "mean_basin_volumes_Å3": {"La": 23.0, "Pt": 24.3, "In": 21.1}}, "ground_state": {"method": "r²SCAN", "program": "our DFT code", "energy_above_hull_meV_per_atom": 9, "magnetic_order": "none"}, "run_times": {"this_property": ["Our DFT code, r²SCAN single point with Bader charges (11 atoms, 7×7×7 k-mesh): 44 s on 4 vCPUs (AMD EPYC)."]}}